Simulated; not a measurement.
{"formula": "La2Au3Zn4Ge", "space_group": "P-4m2", "property": "plasma frequency and Fermi velocity", "method": {"name": "r²SCAN", "program": "The DFT code and BoltzTraP2 26.3.1", "known_error": "In our tests on 28 metals, its plasma frequencies missed the measured ones by 13% in the median and were mostly too high, most of all in the magnets Fe and FeSn, at 1.7 and 2.6 times the measured."}, "notes": ["BoltzTraP2 interpolated the bands from 654 irreducible k-points. The sums over the Fermi surface are at 300 K, without spin–orbit coupling. The plasma frequency is Drude's, unscreened. All electrons are taken to have one mean free path λ, which isn't calculated. Correlations that make electrons heavier are left out."], "structure": {"cell": {"a": 4.399, "c": 10.577}, "sites": [["La", "2g", 0, 0.5, 0.2463], ["Au", "1a", 0, 0, 0], ["Au", "2g", 0, 0.5, 0.6318], ["Zn", "1c", 0.5, 0.5, 0.5], ["Zn", "1d", 0, 0, 0.5], ["Zn", "2g", 0, 0.5, 0.8706], ["Ge", "1b", 0.5, 0.5, 0]], "relaxed_in": "r²SCAN", "starting_structure": "a calculated one from the Alexandria database"}, "values": {"plasma_frequency_eV": 4.28, "rms_fermi_velocity_1e5_m_per_s": 4.74, "resistivity_times_mean_free_path_1e-16_ohm_m2": 13.9, "lowest_plasma_frequency_eV": 2.42, "highest_plasma_frequency_eV": 4.95, "resistivity_times_mean_free_path_along_best_axis_1e-16_ohm_m2": 10.5, "resistivity_times_mean_free_path_along_worst_axis_1e-16_ohm_m2": 39.7}, "ground_state": {"method": "r²SCAN", "program": "dft", "energy_above_hull_meV_per_atom": 50, "magnetic_order": "none"}, "notes_on_the_results": {"notes": ["The plasma frequency is 4.95 eV in the ab plane and 2.42 along c, with a root mean square of 4.28. On their own k-mesh, these sums have 0.64 states per eV and atom at the Fermi level.", "The resistivity times λ is 10.5 × 10⁻¹⁶ Ω m² in the ab plane and 39.7 along c, with a harmonic mean of 13.9."]}, "run_times": {"this_property": ["r²SCAN single point with band energies (10 atoms, 256 k-points, bands at 50 k-points): 28 s on 4 vCPUs (AMD EPYC).", "r²SCAN single point with band energies, 6 runs (10 atoms, 256 k-points): from 14 s (bands at 105 k-points) to 46 s (bands at 654 k-points) on 16 vCPUs (AMD EPYC), summing to 2.9 min.", "BoltzTraP2, band interpolation and Boltzmann transport, 4 runs (10 atoms, 7 bands): from 4 s (50 irreducible k-points) to 8 s (654 irreducible k-points) on 4 vCPUs (AMD EPYC), summing to 22 s.", "Together these used 50 vCPU-minutes."]}}